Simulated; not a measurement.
{"formula": "BiTiWO6", "space_group": "C2", "property": "electric field gradients and quadrupole couplings", "method": {"name": "r²SCAN+U (U = 1.4 eV on Ti and 3 eV on W)", "program": "dft", "known_error": "In our tests on 74 crystals, none a known magnet or with a U, 83 quadrupole couplings lay typically 10% from the measured ones, but small ones can be far off, and in four salts with nearly degenerate d orbitals Fe's Mössbauer splittings were mostly 1.6 to 3 times too large."}, "notes": ["The gradients are for atoms at rest. Vzz is the tensor's principal value of largest size. A coupling is the size of eQVzz/h, for the isotope's tabulated quadrupole moment Q (Stone, IAEA, INDC(NDS)-0833, 2021, and for Bi arXiv:2503.19488). A site's number counts its element's sites in the structure's order. The gradients are calculated with harder PAW data than usual, which can change the gradients at elements other than Bi by about a tenth.", "Spin–orbit coupling is left out, which can move the gradients at and beside Bi and W. In our tests it moved some heavy elements' by next to nothing, and Bi's in Bi₂Se₃ by over half.", "The gradients are those of the magnetic state, whose order, uneven filling of the orbitals or slight distortion can give a site a gradient or an asymmetry that the structure's symmetry forbids. Where it makes a site's atoms differ, the largest is given. An NQR line leaves out the hyperfine field of that order, which would split it.", "The remaining notes are on the crystal's structure and ground state.", "The ground state's two gaps alone don't show whether spin–orbit coupling has inverted the bands.", "The gap in r²SCAN+U may be too narrow, but a U on Mo or W can also open a gap in a crystal that is really a metal.", "The magnetic orders were compared without spin–orbit coupling, which is strong on W, and can change which is lowest.", "r²SCAN+U can choose the wrong magnetic order, or give one to a crystal that really has none.", "A U can give moments to a compound with one d electron that really has none, as it does the metal SrVO₃, and VO₂, whose ions really pair.", "With a U, an order of the d orbitals can distort a crystal far more than it really does."], "caution": "Some of these results are doubtful; see the notes after them.", "structure": {"cell": {"a": 5.19, "b": 9.082, "c": 9.907, "beta": 90.34}, "sites": [["Bi", "4c", 0.001, 0, 0.2503], ["Ti", "2a", 0, 0.6535, 0], ["Ti", "2b", 0, 0.325, 0.5], ["W", "2a", 0, 0.3281, 0], ["W", "2b", 0, 0.6582, 0.5], ["O", "4c", 0.1311, 0.4942, 0.8889], ["O", "4c", 0.1316, 0.491, 0.3949], ["O", "4c", 0.1753, 0.1755, 0.3895], ["O", "4c", 0.1811, 0.8061, 0.395], ["O", "4c", 0.1865, 0.171, 0.8909], ["O", "4c", 0.1928, 0.8066, 0.896]], "relaxed_in": "r²SCAN+U (U = 1.4 eV on Ti and 3 eV on W)", "starting_structure": "a calculated one from the Alexandria database"}, "values": {"sites": {"Bi": {"Vzz_1e21_V_per_m2": -7.05, "asymmetry": 0.37, "Vzz_axis": "at 68° to its shortest bond (to O)", "isotope": "209Bi", "quadrupole_coupling_size_MHz": 71.9, "highest_NQR_line_MHz": 11.8}, "Ti1": {"Vzz_1e21_V_per_m2": -1.89, "asymmetry": 0.37, "isotope": "49Ti", "quadrupole_coupling_size_MHz": 11.3, "highest_NQR_line_MHz": 2.39}, "Ti2": {"Vzz_1e21_V_per_m2": 0.95, "asymmetry": 0.48, "isotope": "49Ti", "quadrupole_coupling_size_MHz": 5.66, "highest_NQR_line_MHz": 1.18}, "W1": {"Vzz_1e21_V_per_m2": 5.1, "asymmetry": 0.82}, "W2": {"Vzz_1e21_V_per_m2": -19.5, "asymmetry": 0.93}, "O1": {"Vzz_1e21_V_per_m2": 3.69, "asymmetry": 0.71, "isotope": "17O", "quadrupole_coupling_size_MHz": 2.28, "highest_NQR_line_MHz": 0.634}, "O2": {"Vzz_1e21_V_per_m2": 3.4, "asymmetry": 0.74, "isotope": "17O", "quadrupole_coupling_size_MHz": 2.1, "highest_NQR_line_MHz": 0.581}, "O3": {"Vzz_1e21_V_per_m2": 4.92, "asymmetry": 0.99, "isotope": "17O", "quadrupole_coupling_size_MHz": 3.04, "highest_NQR_line_MHz": 0.807}, "O4": {"Vzz_1e21_V_per_m2": 2.79, "asymmetry": 0.54, "isotope": "17O", "quadrupole_coupling_size_MHz": 1.73, "highest_NQR_line_MHz": 0.493}, "O5": {"Vzz_1e21_V_per_m2": -4.55, "asymmetry": 0.98, "isotope": "17O", "quadrupole_coupling_size_MHz": 2.82, "highest_NQR_line_MHz": 0.748}, "O6": {"Vzz_1e21_V_per_m2": 2.57, "asymmetry": 0.7, "isotope": "17O", "quadrupole_coupling_size_MHz": 1.59, "highest_NQR_line_MHz": 0.442}}}, "ground_state": {"method": "r²SCAN+U", "program": "dft", "energy_above_hull_meV_per_atom": 59, "magnetic_order": "ferromagnetic"}, "notes_on_the_results": {"notes": ["By Löwdin's projections, Bi's p orbital along the axis of Vzz holds 0.49 electrons, and the two across it 0.47 each on average. These counts move charge from anions to cations, so they compare only between sites with like neighbours, and to about 0.03 electron. In our tests an imbalance of under 0.2 electron followed the gradient poorly.", "Where the asymmetry is near 1, Vzz's sign and axis say little.", "The remaining notes are on the crystal's structure and ground state.", "The crystal's relaxation began in space group P-31c with 18 atoms in the primitive cell, and didn't keep that symmetry.", "The electrons with a U may settle in several states, and this is the lowest that a search found in this cell."]}, "run_times": {"this_property": ["r²SCAN+U single point with electric field gradients (18 atoms, 160 k-points, spin-polarised, 800 eV cutoff): 2.0 min on 16 vCPUs (AMD EPYC).", "r²SCAN+U single point (18 atoms, 160 k-points, spin-polarised): 49 s on 16 vCPUs (AMD EPYC).", "Together these used 46 vCPU-minutes."]}}